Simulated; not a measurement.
{"formula": "Ba2YAuO6", "space_group": "Fm-3m", "property": "Seebeck coefficient against doping and temperature", "of": {"carriers": "electrons"}, "method": {"name": "Boltzmann equation at a constant relaxation time, on HSE06's bands with spin–orbit coupling, as our own script fitted them to its levels and r²SCAN's", "program": "The DFT code and BoltzTraP2 26.3.1", "known_error": "In our only tests with gaps over 1 eV in r²SCAN, on three oxides and TiCoSb, whose gaps reach 2.2 eV, it fell short of all 14 measured coefficients, typically by a third."}, "notes": ["BoltzTraP2 interpolated the bands from 189 k-points that symmetry leaves distinct, and misses further points near the edges by about 1 meV.", "Each mass is that of one parabolic band with as many electrons and the same conductivity or Seebeck coefficient.", "While one sign of carrier conducts, the coefficient depends on how the relaxation time changes with energy, and not on its length. The second set of values has scattering in proportion to the density of states, which in doped crystals missed measurements by more, nearly always falling short, and sometimes had the wrong sign.", "Doping only moves the Fermi level in the static crystal's bands, which is crude at 10²¹ per cm³. Phonon drag and polarons are left out, and whether the crystal can be so doped or so heated isn't calculated.", "The remaining notes are on the crystal's structure and ground state.", "In our tests on compounds of Rh, Ir, Pd, Pt or Au with oxygen or a halogen, the gap in r²SCAN was typically 30 to 50% narrower than HSE06's, which may itself be too wide."], "caution": "Some of these results are doubtful; see the notes after them.", "structure": {"cell": {"a": 8.388}, "sites": [["Ba", "8c", 0.25, 0.25, 0.25], ["Y", "4a", 0, 0, 0], ["Au", "4b", 0.5, 0.5, 0.5], ["O", "24e", 0.2622, 0, 0]], "relaxed_in": "r²SCAN", "starting_structure": "a calculated one from the Open Quantum Materials Database"}, "values": {"net_doping_per_cm3": [1e+18, 1e+19, 1e+20, 1e+21], "seebeck_coefficient_microvolt_per_K": {"300 K": [-648, -450, -252, -85], "600 K": [-726, -528, -331, -146], "900 K": [-772, -574, -376, -185]}, "seebeck_coefficient_with_scattering_by_density_of_states_microvolt_per_K": {"300 K": [-620, -422, -226, -46], "600 K": [-687, -489, -292, -107], "900 K": [-734, -536, -338, -151]}, "conductivity_over_relaxation_time_1e18_per_ohm_m_s": {"300 K": [0.051, 0.5, 5.0, 43], "600 K": [0.044, 0.43, 4.3, 39], "900 K": [0.038, 0.38, 3.8, 35]}, "fermi_level_above_the_conduction_band_bottom_eV": {"300 K": [-0.14, -0.08, -0.01, 0.09], "600 K": [-0.32, -0.2, -0.08, 0.07], "900 K": [-0.53, -0.35, -0.17, 0.03]}, "conductivity_mass_in_electron_masses": {"300 K": [0.56, 0.56, 0.57, 0.66], "600 K": [0.65, 0.65, 0.66, 0.72], "900 K": [0.74, 0.74, 0.74, 0.8]}, "seebeck_mass_in_electron_masses": {"300 K": [3.3, 3.3, 3.2, 3.0], "600 K": [3.0, 3.0, 3.0, 2.9], "900 K": [2.9, 2.9, 2.9, 2.8]}, "highest_power_factor_over_relaxation_time_1e10_W_per_m_K2_s": {"300 K": 38, "600 K": 84, "900 K": 120}, "doping_at_that_power_factor_per_cm3": {"300 K": 3e+20, "600 K": 8e+20, "900 K": 1e+21}, "seebeck_coefficient_at_that_power_factor_microvolt_per_K": {"300 K": -164, "600 K": -160, "900 K": -185}, "gap_of_these_bands_eV": 3.32}, "ground_state": {"method": "r²SCAN", "program": "dft", "energy_above_hull_meV_per_atom": 0, "magnetic_order": "none"}, "notes_on_the_results": {"notes": ["The bands are r²SCAN's, corrected by a fit to HSE06's own levels at 70 k-points. Near the edges the fit misses a point that is left out of it by about 8 meV, on average.", "The bands have a gap of 3.32 eV, against a gap of 2.06 eV in r²SCAN with spin–orbit coupling.", "Within 0.3 eV of their bottom, the conduction bands have minima at Γ (one valley, shared by 2 bands) and at X (3 valleys, 0.14 eV higher). Near the valence band's top the fit misses one of HSE06's own levels by 26 meV. Valleys with a barrier of under 15 meV between them count as one.", "The highest power factor is sought among the dopings of 10¹⁷ to 10²¹ per cm³ that give the coefficient the carriers' own sign, and leave the Fermi level within 0.5 eV of the gap. At 900 K it is still rising at one of those limits."]}, "run_times": {"this_property": ["r²SCAN+SOC single point with band energies, 4 runs (10 atoms, 4×4×4 k-mesh): from 11 s (bands at 25 k-points) to 17 s (bands at 85 k-points) on 16 vCPUs (Intel Xeon), summing to 60 s.", "r²SCAN+SOC single point with band energies, 2 runs (10 atoms, 4×4×4 k-mesh): 15 s (bands at 4 k-points) and 18 s (bands at 9 k-points) on 4 vCPUs (Intel Xeon).", "Gaussian-process model of a hybrid's correction to the bands, 4 runs: 2 to 3 s each on 4 vCPUs (AMD EPYC), summing to 9 s.", "HSE06+SOC single point with band energies, 3 runs (10 atoms, 3×3×3 k-mesh, light settings): from 52 s (bands at 26 k-points) to 73 s (bands at 20 k-points) on 16 vCPUs, summing to 3.2 min.", "BoltzTraP2, band interpolation and Boltzmann transport (10 atoms, 12 bands, 189 irreducible k-points): 6 s on 4 vCPUs (AMD EPYC).", "BoltzTraP2, band interpolation and search for valleys (10 atoms, 12 bands, 189 irreducible k-points): 3 s on 4 vCPUs (AMD EPYC).", "Together these used 70 vCPU-minutes."]}}